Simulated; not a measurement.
{"title": "AsH₃(g) → AsH₂* + H*, at two neighbouring top atoms (bare Si and bare Si) on otherwise H-covered Si(111)", "sort": "dissociative adsorption", "process": "epitaxy on Si from the vapour, or its doping, pretreatment or contamination", "equation": "AsH₃(g) → AsH₂* + H*", "surface": "H-covered Si(111): unreconstructed. Each dangling bond bears H, except at the reacting site. The site is two neighbouring top atoms (Si and Si), which are bare. What it costs to uncover a site isn't counted. In the equation, * marks a group on the surface.", "molecules": ["arsine"], "series": [{"series": "dissociative adsorption, as the face changes (reaction: AsH₃(g) → AsH₂* + H*; crystal: Si; cover of the other sites: H)", "what_changes": "the face", "here": "(111), at two neighbouring top atoms (bare Si and bare Si)"}, {"series": "dissociative adsorption, as the reaction changes (crystal: Si; face: (111); cover of the other sites: H; at two neighbouring top atoms (bare Si and bare Si))", "what_changes": "the reaction", "here": "AsH₃(g) → AsH₂* + H*"}], "method": {"slab": "The slab has 8 atomic layers, and was built at the bulk's r²SCAN+rVV10 lattice constants. Its lowest two layers are held, as is the underside's ending of H. The top's reconstruction and cover were chosen, and weren't tested against others. For this record DFT relaxed all but the 27 held atoms of the slab's 88 (Si₇₂H₁₆), in a periodic cell of 11.53 by 11.53 Å at 120° (1.15 nm²) that is 30 Å high.", "dft": "Plane-wave PAW DFT in our DFT code, with a cutoff of 510 eV (around which the plane waves fade out), a 2×2 mesh of k-points shifted from Γ by 0.5 and 0.5 of a step, Gaussian smearing of 0.02 eV and a dipole correction. Each gas is one molecule in a box, at the same cutoff. Structures were converged on r²SCAN+rVV10's own forces, to 0.03 eV/Å unless a doubt says otherwise, by our optimiser, in which a learned potential only chooses the next point. Each energy is then a single point with a search for lower electronic states, magnetic ones included. The values in HSE06-D3(BJ), rev-vdW-DF2 and RPBE are such single points on r²SCAN+rVV10's structures, and not those methods' own minima or saddles. RPBE has no dispersion term, so can put a state that dispersion binds, as it does a large adsorbed molecule, far too high.", "search": "Paths were searched with the potential PET-MAD (PET-MAD-S 1.6, learned from r²SCAN without spin), with D3(BJ) added. From 2 choices of reacting atoms it relaxed 99 poses with the bonds half made, tried to climb from 5 of them to saddles, and drove the bonds from 10 other starts, and found 15 paths, repeats included. 2 of the lowest paths were then tried in DFT. The record gives one that runs downhill from the gas if there is one, and otherwise the lowest, preferring those without side reactions. Each saddle has a negative curvature in DFT, and was followed down on both sides. A lower path, or another reaction altogether, may exist. Any barrier between the gas and the path's start wasn't searched for in DFT.", "zero_point_terms": "They are harmonic, from the vibrations of 11 atoms at and around the reacting bonds, with all the others held. Each is for r²SCAN+rVV10's own states, and needn't suit a method whose value is between others."}, "known_errors": ["This sort of step missed our check against measurements. Against 3 measured activation energies of hydrides' and HCl's sticking on Si(001) and Ge(001), with zero-point terms added and the lowest of our mechanisms for each, r²SCAN+rVV10 was off by 0.33 eV on average (98% of their mean size), and too low in each. On the same structures the error was 0.26 eV (77%) in HSE06-D3(BJ), 0.21 eV (62%) in rev-vdW-DF2, 0.19 eV (57%) in RPBE. An apparent activation energy of sticking is only a rough measure of the saddle's energy from the gas.", "In 94 random steps of this kind, a second search with two to four times the tries found a path more than 0.1 eV lower, or one with no barrier, in 6, where barriers averaged 1.0 eV. Six slower ones hadn't ended, and neither search can find a mechanism that wasn't among its routes.", "On our structures, mostly of non-metals, VASP's single points repeated 133 of r²SCAN+rVV10's barriers to 0.008 eV on average (1% of their mean size), and 159 reaction energies to 0.012 eV (1%). A finer k-mesh moved such values by under 0.01 eV on average (under 1%), and by 0.17 eV at most.", "Energies are electronic ones, extrapolated to no smearing, with no zero-point, thermal or entropy terms and no spin–orbit coupling. They hold for this slab and coverage, and the slab's size wasn't varied for this case."], "doubts": ["Some of these results are doubtful; see the notes after them."], "reacting_bonds": {"site_and_mechanism": "AsH₂ goes to a surface Si atom and H to the other", "bonds_to_form": ["As89–Si5", "H90–Si1"], "bonds_to_break": ["As89–H90"]}, "outcome": "One saddle was found on the path.", "values": [{"quantity": "barrier", "definition": "The energy of the saddle less that of the path's start.", "eV": {"r²SCAN+rVV10": 0.01, "HSE06-D3(BJ)": 0.01, "rev-vdW-DF2": 0.01, "RPBE": 0.02}, "agreement": "The slab's 3 methods with dispersion span 0.00 eV.", "zero_point_term_to_add_eV": {"r²SCAN+rVV10": -0.03}}, {"quantity": "saddle's energy from the gas", "definition": "The energy of the saddle less that of the reactants apart. It's negative where the saddle lies below the gas's level.", "eV": {"r²SCAN+rVV10": -0.72, "HSE06-D3(BJ)": -0.95, "rev-vdW-DF2": -0.83, "RPBE": -0.31}, "agreement": "The slab's 3 methods with dispersion agree on the sign, and span 0.23 eV, or 32% of r²SCAN+rVV10's value. RPBE, without dispersion, has the same sign as r²SCAN+rVV10.", "zero_point_term_to_add_eV": {"r²SCAN+rVV10": 0.03}}, {"quantity": "reverse barrier", "definition": "The energy of the saddle less that of the path's end.", "eV": {"r²SCAN+rVV10": 2.03, "HSE06-D3(BJ)": 1.94, "rev-vdW-DF2": 1.92, "RPBE": 1.95}, "agreement": "The slab's 3 methods with dispersion span 0.11 eV, or 5% of r²SCAN+rVV10's value.", "zero_point_term_to_add_eV": {"r²SCAN+rVV10": -0.03}}, {"quantity": "adsorption energy", "definition": "The energy of the path's start less that of the reactants apart. It's negative where the gas binds. In that state Si5–As89 formed already, though none of the step's bonds has parted. Only places near the reacting sites were searched.", "eV": {"r²SCAN+rVV10": -0.73, "HSE06-D3(BJ)": -0.95, "rev-vdW-DF2": -0.84, "RPBE": -0.34}, "agreement": "The slab's 3 methods with dispersion agree on the sign, and span 0.22 eV, or 30% of r²SCAN+rVV10's value. RPBE, without dispersion, has the same sign as r²SCAN+rVV10.", "zero_point_term_to_add_eV": {"r²SCAN+rVV10": 0.06}}, {"quantity": "reaction energy", "definition": "The energy of the path's end less that of the reactants apart. It's negative where the step releases energy. The product is the minimum in which this path ends, and may not be the lowest.", "eV": {"r²SCAN+rVV10": -2.76, "HSE06-D3(BJ)": -2.89, "rev-vdW-DF2": -2.75, "RPBE": -2.26}, "agreement": "The slab's 3 methods with dispersion agree on the sign, and span 0.14 eV, or 5% of r²SCAN+rVV10's value. RPBE, without dispersion, has the same sign as r²SCAN+rVV10.", "zero_point_term_to_add_eV": {"r²SCAN+rVV10": 0.06}}], "rate_constants": {"about": "log₁₀ of rates in s⁻¹ over one saddle at one site, by harmonic transition-state theory. Each takes its method's energies, and r²SCAN+rVV10's quantum vibrations of the atoms that the zero-point terms cover, with those under 50 cm⁻¹ raised to that. The spread is that of the methods with dispersion. It isn't the whole error, since tunnelling, other paths, anharmonic motion and the other atoms' entropy are left out. None is given where a barrier is too low for the theory, or from a molecule that the method binds by under 3kT. They haven't been checked against measurements, and aren't rates of growth or etching.", "tables": [{"of": "Backwards from the path's end over the saddle.", "rates": [{"celsius": 400, "log10_per_second": {"r²SCAN+rVV10": -2.7, "HSE06-D3(BJ)": -2.1, "rev-vdW-DF2": -1.9, "RPBE": -2.1}, "spread_in_decades": 0.8}, {"celsius": 600, "log10_per_second": {"r²SCAN+rVV10": 0.7, "HSE06-D3(BJ)": 1.2, "rev-vdW-DF2": 1.4, "RPBE": 1.2}, "spread_in_decades": 0.7}, {"celsius": 800, "log10_per_second": {"r²SCAN+rVV10": 2.9, "HSE06-D3(BJ)": 3.3, "rev-vdW-DF2": 3.4, "RPBE": 3.3}, "spread_in_decades": 0.5}, {"celsius": 1000, "log10_per_second": {"r²SCAN+rVV10": 4.4, "HSE06-D3(BJ)": 4.7, "rev-vdW-DF2": 4.8, "RPBE": 4.7}, "spread_in_decades": 0.4}]}]}, "states": {"about": "All of these are r²SCAN+rVV10's, unless a key names another method. An atom's number is its place in the cell, and a bonded neighbour is any atom within about 1.3 times the sum of the covalent radii, which at a saddle can be a mere contact. Energies count from the surface before the step, with any arriving gas far away. An imaginary wavenumber is from DFT's curvature along a direction that the optimiser's model gave, so its size is a lower limit. Stiff vibrations are the harmonic ones above 1300 cm⁻¹, of the atoms around the reacting bonds alone. Bader's charges are left out where their basins were doubtful, and on a slab with covalent bonds between like atoms, where their signs can mislead. Löwdin's are on another scale, and are too positive by the electrons that their orbitals miss, as their mean shows. Atoms' moments are Hirshfeld's. A slab's gap and edges are those of the whole thin slab at its k-points, surface states and underside included, so they aren't the material's own. Those points omit Γ, so they can overstate even the slab's gap, and serve only to compare states. Where a molecule has no bound empty level, its LUMO is a state of its box. The dipole is the whole cell's, and is positive where its positive end is on top.", "in_order": [{"state": "the surface before the step", "is": "a minimum", "bonded_neighbours_Å": {"Si1": "Si10 2.33, Si14 2.33, Si13 2.33", "Si5": "Si18 2.33, Si14 2.33, Si17 2.33"}, "loewdin_charges_e": {"Si1": 0.03, "Si5": 0.03, "mean of all atoms": 0.04}, "moments_muB": {"cell": 0.0, "Si1": -0.58, "Si5": 0.58}, "gap_eV": {"r²SCAN+rVV10": 1.05, "HSE06-D3(BJ)": 1.42}, "band_edges_from_the_vacuum_eV": {"r²SCAN+rVV10": {"highest_filled": -5.02, "lowest_empty": -3.98}, "HSE06-D3(BJ)": {"highest_filled": -5.24, "lowest_empty": -3.82}}, "dipole_e_Å": -0.02}, {"state": "the arriving gas", "is": "a molecule of AsH₃", "lengths_Å": {"As89–H90": 1.52}, "stiff_vibrations_per_cm": [2189, 2204, 2204], "bonded_neighbours_Å": {"As89": "H92 1.52, H91 1.52, H90 1.52", "H90": "As89 1.52"}, "loewdin_charges_e": {"As89": 0.09, "H90": 0.03, "mean of all atoms": 0.04}, "homo_lumo_gap_eV": {"r²SCAN+rVV10": 6.79, "HSE06-D3(BJ)": 6.85}}, {"state": "the path's start", "is": "a minimum", "energy_eV": -0.73, "lengths_Å": {"As89–Si5": 2.41, "H90–Si1": 3.07, "As89–H90": 1.5}, "stiff_vibrations_per_cm": [2191, 2261, 2278], "bonded_neighbours_Å": {"Si1": "Si13 2.37, Si14 2.37, Si10 2.38", "Si5": "Si17 2.35, Si18 2.35, Si14 2.36, As89 2.41", "As89": "H92 1.50, H91 1.50, H90 1.50, Si5 2.41", "H90": "As89 1.50"}, "loewdin_charges_e": {"Si1": -0.27, "Si5": 0.13, "As89": 0.44, "H90": 0.08, "mean of all atoms": 0.04}, "gap_eV": {"r²SCAN+rVV10": 1.19, "HSE06-D3(BJ)": 1.57}, "dipole_e_Å": 0.47}, {"state": "the saddle", "is": "a saddle", "energy_eV": -0.72, "lengths_Å": {"As89–Si5": 2.4, "H90–Si1": 2.48, "As89–H90": 1.55}, "angles_deg": {"H90–As89–Si5": 102, "As89–H90–Si1": 135}, "imaginary_wavenumber_per_cm": 46, "stiff_vibrations_per_cm": [1754, 2246, 2273], "bonded_neighbours_Å": {"Si1": "Si13 2.37, Si14 2.37, Si10 2.37", "Si5": "Si18 2.35, Si17 2.35, Si14 2.36, As89 2.40", "As89": "H92 1.50, H91 1.50, H90 1.55, Si5 2.40", "H90": "As89 1.55"}, "loewdin_charges_e": {"Si1": -0.26, "Si5": 0.12, "As89": 0.4, "H90": 0.06, "mean of all atoms": 0.04}, "gap_eV": {"r²SCAN+rVV10": 1.22, "HSE06-D3(BJ)": 1.6}, "dipole_e_Å": 0.42}, {"state": "the path's end", "is": "a minimum", "energy_eV": -2.76, "lengths_Å": {"As89–Si5": 2.39, "H90–Si1": 1.5, "As89–H90": 3.82}, "stiff_vibrations_per_cm": [2141, 2158, 2172], "bonded_neighbours_Å": {"Si1": "H90 1.50, Si13 2.35, Si14 2.35, Si10 2.35", "Si5": "Si18 2.35, Si14 2.35, Si17 2.35, As89 2.39", "As89": "H92 1.52, H91 1.52, Si5 2.39", "H90": "Si1 1.50"}, "loewdin_charges_e": {"Si1": 0.15, "Si5": 0.12, "As89": 0.02, "H90": -0.05, "mean of all atoms": 0.04}, "gap_eV": {"r²SCAN+rVV10": 1.26, "HSE06-D3(BJ)": 1.68}, "dipole_e_Å": -0.01}]}, "structures": {"about": "Positions in Å of the reacting groups and the atoms that hold them, with the vacuum along +z. The slab is periodic in its plane, so two bonded atoms may be printed a cell apart. The minima and saddles are r²SCAN+rVV10's.", "the path's start": "Si1 0.00 2.23 18.06; Si5 1.93 5.51 17.38; Si10 0.01 0.12 16.96; Si13 -1.82 3.26 16.94; Si14 1.81 3.21 16.88; Si17 -0.05 6.67 16.87; Si18 3.89 6.69 16.87; As89 1.84 5.35 19.79; H90 1.07 4.13 20.21; H91 1.21 6.45 20.58; H92 3.15 5.19 20.50", "the saddle": "Si1 0.01 2.24 18.02; Si5 1.93 5.51 17.41; Si10 0.01 0.11 16.96; Si13 -1.83 3.27 16.94; Si14 1.83 3.22 16.85; Si17 -0.04 6.67 16.87; Si18 3.89 6.69 16.90; As89 1.61 5.13 19.76; H90 0.81 3.80 19.77; H91 0.84 6.11 20.59; H92 2.82 4.88 20.61", "the path's end": "Si1 0.00 2.22 17.67; Si5 1.92 5.55 17.67; Si10 0.00 0.00 16.90; Si13 -1.92 3.33 16.90; Si14 1.92 3.33 16.90; Si17 0.00 6.65 16.90; Si18 3.84 6.65 16.90; As89 1.78 5.48 20.05; H90 0.00 2.21 19.16; H91 2.24 6.92 20.17; H92 3.21 4.96 20.17"}, "notes_on_the_results": {"doubts": ["One of the potential's lowest adsorbed complexes reacted as DFT relaxed it, by this step or another, so there may be a way with no barrier, or a deeper well before the saddle."]}, "run_times": ["relaxations with the learned potential PET-MAD and D3(BJ) (88 atoms): 55 s on 8 vCPUs (AMD EPYC).", "r²SCAN+rVV10 relaxation in our DFT code, with the learned potential PET-MAD choosing the steps, 9 runs (88 to 92 atoms): 64 to 652 s each on 16 vCPUs (AMD EPYC).", "r²SCAN+rVV10 single point in our DFT code, with a search for lower electronic states, 11 runs (88 to 92 atoms): 117 to 241 s each on 16 vCPUs (AMD EPYC).", "search for the step's paths with the learned potential PET-MAD and D3(BJ) (92 atoms): 817 s on 16 vCPUs (Intel Xeon).", "r²SCAN+rVV10 relaxation of a molecule in our DFT code, with the learned potential PET-MAD choosing the steps (4 atoms): 14 s on 8 vCPUs (AMD EPYC).", "r²SCAN+rVV10 single point of a molecule in our DFT code, with a search for lower electronic states (4 atoms): 15 s on 8 vCPUs (AMD EPYC).", "r²SCAN+rVV10 search for saddles and their ends in our DFT code, with the learned potential PET-MAD choosing the steps (92 atoms): 2,701 s on 16 vCPUs (AMD EPYC).", "rev-vdW-DF2 single point of a molecule in our DFT code, with a search for lower electronic states (4 atoms): 11 s on 8 vCPUs (AMD EPYC).", "RPBE single point of a molecule in our DFT code, with a search for lower electronic states (4 atoms): 7 s on 8 vCPUs (AMD EPYC).", "HSE06-D3(BJ) single point of a molecule in our DFT code, with a search for lower electronic states (4 atoms): 12 s on 8 vCPUs (AMD EPYC).", "rev-vdW-DF2 single point in our DFT code, with a search for lower electronic states (88 atoms): 106 s on 16 vCPUs (AMD EPYC).", "RPBE single point in our DFT code, with a search for lower electronic states (88 atoms): 96 s on 16 vCPUs (AMD EPYC).", "HSE06-D3(BJ) single point in our DFT code, with a search for lower electronic states (88 atoms): 16 s on one H200.", "rev-vdW-DF2 single points on 3 structures in our DFT code, with a search for lower electronic states (92 atoms): 151 s on 16 vCPUs (AMD EPYC).", "RPBE single points on 3 structures in our DFT code, with a search for lower electronic states (92 atoms): 157 s on 16 vCPUs (AMD EPYC).", "HSE06-D3(BJ) single points on 3 structures in our DFT code, with a search for lower electronic states (92 atoms): 48 s on one H200.", "r²SCAN+rVV10 force constants by finite differences in our DFT code, 4 runs (88 to 92 atoms): 555 to 1,219 s each on 16 vCPUs (AMD EPYC).", "r²SCAN+rVV10 force constants by finite differences in our DFT code (4 atoms): 38 s on 8 vCPUs (AMD EPYC)."]}